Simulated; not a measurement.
{"formula": "Sc2Cd2C", "space_group": "R-3m", "property": "electric field gradients and quadrupole couplings", "method": {"name": "r²SCAN", "program": "dft", "known_error": "In our tests on 74 crystals, 83 quadrupole couplings of various elements lay typically 10% from the measured ones, and within 25% four times in five, though small ones can be far off."}, "notes": ["The gradients are for atoms at rest. Vzz is the tensor's principal value of largest size. A coupling is the size of eQVzz/h, for the isotope's tabulated quadrupole moment Q (Stone, IAEA, INDC(NDS)-0833, 2021)."], "caution": "Some of these results are doubtful; see the notes after them.", "structure": {"cell": {"a": 3.301, "c": 30.186}, "sites": [["Sc", "6c", 0, 0, 0.374], ["Cd", "6c", 0, 0, 0.1262], ["C", "3a", 0, 0, 0]], "relaxed_in": "r²SCAN", "starting_structure": "a calculated one from the Alexandria database"}, "values": {"sites": {"Sc": {"Vzz_1e21_V_per_m2": 0.23, "asymmetry": 0.0, "Vzz_axis": "along c", "isotope": "45Sc", "quadrupole_coupling_size_MHz": 1.2, "highest_NQR_line_MHz": 0.257}, "Cd": {"Vzz_1e21_V_per_m2": -8.09, "asymmetry": 0.0}, "C": {"Vzz_1e21_V_per_m2": 0.91, "asymmetry": 0.0}}}, "ground_state": {"method": "r²SCAN", "program": "dft", "energy_above_hull_meV_per_atom": 5, "magnetic_order": "none"}, "notes_on_the_results": {"notes": ["At Cd and C, a coarser mesh of k-points may change the gradient by up to a quarter, or by 0.04 × 10²¹ V/m² where it is small."]}, "run_times": {"this_property": ["r²SCAN single point with electric field gradients (5 atoms, 4,563 k-points): 10 s on 16 vCPUs (Intel Xeon).", "r²SCAN single point with electric field gradients (5 atoms, 2,000 k-points): 9 s on 4 vCPUs (AMD EPYC).", "Together these used 3.3 vCPU-minutes."]}}